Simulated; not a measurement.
{"formula": "MgRu2Si2", "space_group": "P4/mbm", "property": "electric field gradients and quadrupole couplings", "method": {"name": "r²SCAN", "program": "dft", "known_error": "In our tests on 74 crystals, 83 quadrupole couplings of various elements lay typically 10% from the measured ones, and within 25% four times in five, though small ones can be far off."}, "notes": ["The gradients are for atoms at rest. Vzz is the tensor's principal value of largest size. A coupling is the size of eQVzz/h, for the isotope's tabulated quadrupole moment Q (Stone, IAEA, INDC(NDS)-0833, 2021)."], "caution": "Some of these results are doubtful; see the notes after them.", "values": {"sites": {"Mg": {"Vzz_1e21_V_per_m2": 0.64, "asymmetry": 0.0, "Vzz_axis": "along c (towards a neighbouring Mg)", "isotope": "25Mg", "quadrupole_coupling_size_MHz": 3.09, "highest_NQR_line_MHz": 0.927}, "Ru": {"Vzz_1e21_V_per_m2": -5.2, "asymmetry": 0.52, "isotope": "101Ru", "quadrupole_coupling_size_MHz": 57.9, "highest_NQR_line_MHz": 16.6}, "Si": {"Vzz_1e21_V_per_m2": -2.18, "asymmetry": 0.89}}}, "structure": {"cell": {"a": 6.959, "c": 2.84}, "sites": [["Mg", "2a", 0, 0, 0], ["Ru", "4h", 0.1549, 0.6549, 0.5], ["Si", "4g", 0.3631, 0.8631, 0]], "relaxed_in": "r²SCAN", "starting_structure": "a calculated one from the Open Quantum Materials Database"}, "ground_state": {"method": "r²SCAN", "program": "dft", "energy_above_hull_meV_per_atom": 32, "magnetic_order": "none"}, "notes_on_the_results": {"notes": ["At Ru and Si, a coarser mesh of k-points may change the gradient by up to a quarter, or by 0.04 × 10²¹ V/m² where it is small.", "Where the asymmetry is near 1, Vzz's sign and axis say little."]}, "run_times": {"this_property": ["r²SCAN single point with electric field gradients (10 atoms, 2,916 k-points): 11 s on 16 vCPUs (AMD EPYC).", "r²SCAN single point with electric field gradients (10 atoms, 1,372 k-points): 16 s on 4 vCPUs (AMD EPYC).", "Together these used 4.0 vCPU-minutes."]}}